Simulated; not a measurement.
{"formula": "Sr2AlWO6", "space_group": "I4/mmm", "property": "refractive index and optical absorption", "method": {"name": "r²SCAN+U by independent particles, moved to HSE06's gap, without excitons, local fields, phonons or spin–orbit coupling", "program": "dft", "known_error": "We have no test on magnets, and in our tests on 54 other crystals with direct gaps over 1.2 eV, it missed the refractive index measured below the gap by 3% on average."}, "notes": ["Those differ slightly, which adds to the error of any difference between the runs, and can by itself fail a check.", "In a magnet one shift for all transitions is crude, and those within an ion's own shell, which colour many such crystals, are missing. If p, d or f levels of W form a band edge, spin–orbit coupling mixes them, which can brighten a weak or forbidden transition, though not one that parity forbids, and can shrink the spread between polarisations.", "Spin–orbit coupling, which is left out, may change the gap and this spectrum.", "The onsets share the error of HSE06's gap. In our one test on a magnet of a 4d or 5d metal HSE06's gap was about 2 eV wider than the measured one, and in 44 magnetic insulators of 3d metals it missed by 0.7 eV on average.", "The remaining notes are on the crystal's structure and ground state.", "The gap in r²SCAN+U may be too narrow, but a U on Mo or W can also open a gap in a crystal that is really a metal.", "The magnetic orders were compared without spin–orbit coupling, which is strong on W, and can change which is lowest.", "r²SCAN+U can choose the wrong magnetic order, or give one to a crystal that really has none.", "A U can give moments to a compound with one d electron that really has none, as it does the metal SrVO₃, and VO₂, whose ions really pair."], "caution": "Some of these results are doubtful; see the notes after them.", "structure": {"cell": {"a": 5.54, "c": 7.626}, "sites": [["Sr", "4d", 0, 0.5, 0.25], ["Al", "2a", 0, 0, 0], ["W", "2b", 0, 0, 0.5], ["O", "4e", 0, 0, 0.2503], ["O", "8h", 0.2437, 0.2437, 0]], "relaxed_in": "r²SCAN+U (U = 3 eV on W)", "starting_structure": "a calculated one, made by putting other elements into a structure from the Materials Project or the Crystallography Open Database and relaxing it with the learned potential PET-OMat"}, "values": {"refractive_index_at_long_wavelengths": 2.12, "electronic_permittivity": 4.51, "refractive_index_at_589_nm": 2.21, "refractive_index_at_589_nm_by_polarisation": {"across c": 2.2, "along c": 2.23}, "birefringence_at_long_wavelengths": 0.066, "birefringence_at_589_nm": 0.039, "abbe_number": null, "onset_of_direct_absorption_at_1_per_μm_eV": 2.84, "onset_above_band_gap_eV": 1.64, "onset_of_direct_absorption_at_10_per_μm_eV": 2.9, "direct_absorption_at_589_nm_per_μm": 0.076, "efficiency_of_an_ideal_solar_cell_0.5_μm_thick_by_direct_absorption_percent": 4.2}, "ground_state": {"method": "r²SCAN+U", "program": "dft", "energy_above_hull_meV_per_atom": 15, "magnetic_order": "antiferromagnetic"}, "notes_on_the_results": {"notes": ["Every transition is moved up by 0.05 eV, which makes the least direct gap 1.20 eV, as in HSE06. That is also its band gap.", "The transition across r²SCAN+U's least direct gap is forbidden or nearly so: its Kane energy 2|p|²/m is under 0.01 eV. The first transition at that point whose mean Kane energy is 1 eV or more lies 3.07 eV higher.", "Direct absorption that is under 1 per μm, but can still matter in a thick piece, begins at the least direct gap of 1.20 eV.", "Some polarisation reaches 1 per μm at 2.83 eV, and each has done so by 3.64 eV. But they don't all reach it at once until 4.03 eV. By axis, it is first reached at 2.84 eV across c and 3.64 eV along c.", "Up to 8 eV, the mean ε₂, smoothed, has peaks of 2.1 at 3.0 eV and 5.0 at 4.9 eV.", "Light of 589 nm lies above the direct gap, so the index there is the real part of a complex one, which we haven't tested and which can change fast with the wavelength. The mean index rises by 0.1113 from 656 to 486 nm, for an Abbe number of 10.9, which doesn't count, since the crystal absorbs at or near those wavelengths.", "Sunlight (AM1.5G) offers 39.8 mA/cm² above the band gap of 1.20 eV, of which a film 500 nm thick on a mirror, with no reflection at its front, absorbs 5.3. With only the radiative loss of a perfect absorber with that gap, a film's efficiency would be 4.2%.", "The order of its spins splits polarisations that the given structure makes alike, so the spread of the onsets is unsure, and the birefringence may owe something to that order.", "HSE06 can hold up moments and open a false gap in a compound of a 4d or 5d metal that is really a metal, as many ruthenates and molybdates are.", "The remaining notes are on the crystal's structure and ground state.", "The crystal's relaxation began in space group C2/m with 10 atoms in the primitive cell, and ended within 0.03 Å of the higher symmetry of space group I4/mmm.", "The lowest calculated mixture of competing phases rests on the fitted energy of W, with which that metal's compounds are usually off by 0.1 eV for each of its atoms, and seldom by over 0.3. Alloys and other metal-rich compounds of W are left out in r²SCAN+U, and one of them might lower the mixture."]}, "run_times": {"this_property": ["HSE06 single point with band energies (20 atoms, 32 k-points, bands at 3 k-points, spin-polarised): 50 s on 16 vCPUs (AMD EPYC).", "PBEsol+U single point, 2 runs (20 atoms, 12 k-points, spin-polarised): 8 to 10 s each on 4 vCPUs (AMD EPYC).", "PBEsol+U search for the lowest filling of the orbitals (20 atoms, 12 k-points, spin-polarised, light settings): 39 s on 4 vCPUs (AMD EPYC).", "HSE06 single point with band energies (20 atoms, 32 k-points, bands at 3 k-points, spin-polarised): 4.2 min on 16 vCPUs (AMD EPYC).", "r²SCAN+U single point with independent-particle optics, 2 runs (20 atoms, 150 k-points, spin-polarised): 32 s (1 k-point for the optics, 56 empty bands) and 17 min (84 empty bands) on 16 vCPUs (AMD EPYC).", "Together these used 6.1 vCPU-hours."]}}